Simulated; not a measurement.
{"formula": "BiPO4", "space_group": "P2_1/m", "property": "Seebeck coefficient against doping and temperature", "of": {"carriers": "holes"}, "method": {"name": "Boltzmann equation at a constant relaxation time, on r²SCAN's bands with spin–orbit coupling", "program": "The DFT code and BoltzTraP2 26.3.1"}, "notes": ["BoltzTraP2 interpolated the bands from 504 k-points that symmetry leaves distinct, and misses further points near the edges by about 1 meV.", "Each mass is that of one parabolic band with as many holes and the same conductivity or Seebeck coefficient.", "The values without an axis are for grains of all orientations side by side. In so low a symmetry the axes are the conductivity's principal ones, which are found anew at each doping and temperature.", "While one sign of carrier conducts, the coefficient depends on how the relaxation time changes with energy, and not on its length. The second set of values has scattering in proportion to the density of states, which in doped crystals missed measurements by more, nearly always falling short, and sometimes had the wrong sign.", "Doping only moves the Fermi level in the static crystal's bands, which is crude at 10²¹ per cm³. Phonon drag and polarons are left out, and whether the crystal can be so doped or so heated isn't calculated.", "The remaining notes are on the crystal's structure and ground state.", "With spin–orbit coupling a gap in r²SCAN is usually too narrow, so it needn't be nearer the real one than the gap without."], "caution": "Some of these results are doubtful; see the notes after them.", "values": {"net_doping_per_cm3": [1e+18, 1e+19, 1e+20, 1e+21], "seebeck_coefficient_microvolt_per_K": {"300 K": [566, 369, 184, 77], "600 K": [683, 485, 293, 141], "900 K": [756, 558, 363, 186]}, "seebeck_coefficient_with_scattering_by_density_of_states_microvolt_per_K": {"300 K": [508, 312, 130, 1], "600 K": [598, 400, 206, 45], "900 K": [660, 462, 266, 90]}, "seebeck_coefficient_by_axis_microvolt_per_K": {"best conducting": {"300 K": [562, 365, 180, 66], "600 K": [670, 472, 280, 124], "900 K": [740, 542, 346, 170]}, "second": {"300 K": [574, 377, 191, 90], "600 K": [699, 501, 309, 156], "900 K": [771, 573, 377, 197]}, "third": {"300 K": [564, 367, 183, 89], "600 K": [695, 498, 307, 161], "900 K": [779, 581, 386, 211]}}, "conductivity_over_relaxation_time_1e18_per_ohm_m_s": {"300 K": [0.029, 0.29, 2.8, 24], "600 K": [0.025, 0.25, 2.5, 21], "900 K": [0.02, 0.2, 2.0, 18]}, "conductivity_over_relaxation_time_by_axis_1e18_per_ohm_m_s": {"best conducting": {"300 K": [0.05, 0.5, 4.8, 37], "600 K": [0.041, 0.41, 4.0, 31], "900 K": [0.031, 0.31, 3.0, 25]}, "second": {"300 K": [0.028, 0.28, 2.8, 26], "600 K": [0.026, 0.26, 2.6, 24], "900 K": [0.023, 0.23, 2.3, 21]}, "third": {"300 K": [0.0091, 0.09, 0.88, 7.6], "600 K": [0.0081, 0.081, 0.8, 7.2], "900 K": [0.0071, 0.071, 0.71, 6.6]}}, "fermi_level_below_the_valence_band_top_eV": {"300 K": [-0.11, -0.04, 0.03, 0.17], "600 K": [-0.27, -0.15, -0.03, 0.13], "900 K": [-0.48, -0.3, -0.12, 0.09]}, "conductivity_mass_in_electron_masses": {"300 K": [0.98, 0.98, 0.99, 1.2], "600 K": [1.1, 1.1, 1.1, 1.4], "900 K": [1.4, 1.4, 1.4, 1.6]}, "seebeck_mass_in_electron_masses": {"300 K": [1.8, 1.8, 1.8, 2.7], "600 K": [2.2, 2.2, 2.2, 2.8], "900 K": [2.6, 2.6, 2.6, 2.8]}, "highest_power_factor_over_relaxation_time_1e10_W_per_m_K2_s": {"300 K": 14, "600 K": 41, "900 K": 61}, "doping_at_that_power_factor_per_cm3": {"300 K": 1e+21, "600 K": 1e+21, "900 K": 1e+21}, "seebeck_coefficient_at_that_power_factor_microvolt_per_K": {"300 K": 77, "600 K": 141, "900 K": 186}, "with_a_coefficient_of_at_least_100_microvolt_per_K": {"highest_power_factor_over_relaxation_time_1e10_W_per_m_K2_s": {"300 K": 11}, "doping_at_that_power_factor_per_cm3": {"300 K": 4e+20}, "seebeck_coefficient_at_that_power_factor_microvolt_per_K": {"300 K": 101}}, "gap_of_these_bands_eV": 3.89}, "structure": {"cell": {"a": 4.729, "b": 7.104, "c": 4.883, "beta": 96.69}, "sites": [["Bi", "2e", 0.1628, 0.25, 0.1396], ["P", "2e", 0.6934, 0.25, 0.6258], ["O", "2e", 0.3676, 0.25, 0.6048], ["O", "2e", 0.764, 0.25, 0.3238], ["O", "4f", 0.174, 0.5801, 0.2095]], "relaxed_in": "r²SCAN", "starting_structure": "a measured one from the Crystallography Open Database"}, "ground_state": {"method": "r²SCAN", "program": "dft", "energy_above_hull_meV_per_atom": 0, "magnetic_order": "none"}, "notes_on_the_results": {"notes": ["The bands have a gap of 3.89 eV, against a gap of 4.54 eV without spin–orbit coupling.", "Within 0.3 eV of their top, the valence bands have maxima at the zone-boundary point k = (0, 0.5, 0.5) (one valley, shared by 2 bands) and at the zone-boundary point k = (0.5, 0.5, 0) (one valley, shared by 2 bands, 0.18 eV lower). Here k is in the reciprocal axes of the conventional cell. Valleys with a barrier of under 15 meV between them count as one.", "The highest power factor is sought among the dopings of 10¹⁷ to 10²¹ per cm³ that give the coefficient the carriers' own sign, and leave the Fermi level within 0.5 eV of the gap. At 300, 600 and 900 K it is still rising at one of those limits. At 300 K its coefficient is under 100 μV/K in size, so the carriers' own conduction of heat would leave a poor thermoelectric.", "The remaining notes are on the crystal's structure and ground state.", "Without spin–orbit coupling, a wide gap in r²SCAN of an oxide of Bi is typically within about 10% of the measured edge of absorption."], "on_the_method": {"known_error": "In our only tests with gaps over 1 eV in r²SCAN, on three oxides and TiCoSb, whose gaps reach 2.2 eV, it fell short of all 14 measured coefficients, typically by a third."}}, "run_times": {"this_property": ["r²SCAN+SOC single point with band energies, 3 runs (12 atoms, 60 k-points): from 17 s (bands at 80 k-points) to 42 s (bands at 278 k-points) on 16 vCPUs (AMD EPYC), summing to 92 s.", "BoltzTraP2, band interpolation and Boltzmann transport (12 atoms, 9 bands, 504 irreducible k-points): 6 s on 4 vCPUs (AMD EPYC).", "BoltzTraP2, band interpolation and search for valleys (12 atoms, 9 bands, 504 irreducible k-points): 4 s on 4 vCPUs (AMD EPYC).", "Together these used 25 vCPU-minutes."]}}